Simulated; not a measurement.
{"formula": "YScRh4Ga2", "space_group": "P4/mmm", "property": "plasma frequency and Fermi velocity", "method": {"name": "r²SCAN", "program": "The DFT code and BoltzTraP2 26.3.1", "known_error": "In our tests on 28 metals, its plasma frequencies missed the measured ones by 13% in the median and were mostly too high, most of all in the magnets Fe and FeSn, at 1.7 and 2.6 times the measured."}, "notes": ["BoltzTraP2 interpolated the bands from 990 irreducible k-points. The sums over the Fermi surface are at 300 K, without spin–orbit coupling. The plasma frequency is Drude's, unscreened. All electrons are taken to have one mean free path λ, which isn't calculated. Correlations that make electrons heavier are left out."], "values": {"plasma_frequency_eV": 2.7, "rms_fermi_velocity_1e5_m_per_s": 5.53, "resistivity_times_mean_free_path_1e-16_ohm_m2": 41.0, "lowest_plasma_frequency_eV": 2.47, "highest_plasma_frequency_eV": 3.11, "resistivity_times_mean_free_path_along_best_axis_1e-16_ohm_m2": 28.9, "resistivity_times_mean_free_path_along_worst_axis_1e-16_ohm_m2": 51.9}, "structure": {"cell": {"a": 4.441, "c": 6.338}, "sites": [["Y", "1a", 0, 0, 0], ["Sc", "1d", 0.5, 0.5, 0.5], ["Rh", "4i", 0, 0.5, 0.2616], ["Ga", "1b", 0, 0, 0.5], ["Ga", "1c", 0.5, 0.5, 0]], "relaxed_in": "r²SCAN", "starting_structure": "a calculated one from the Open Quantum Materials Database"}, "ground_state": {"method": "r²SCAN", "program": "dft", "energy_above_hull_meV_per_atom": 37, "magnetic_order": "none"}, "notes_on_the_results": {"notes": ["The plasma frequency is 2.47 eV in the ab plane and 3.11 along c, with a root mean square of 2.70. On their own k-mesh, these sums have 0.14 states per eV and atom at the Fermi level.", "The resistivity times λ is 51.9 × 10⁻¹⁶ Ω m² in the ab plane and 28.9 along c, with a harmonic mean of 41.0."]}, "run_times": {"this_property": ["r²SCAN single point with band energies, 2 runs (8 atoms, 384 k-points): 16 s (bands at 72 k-points) and 24 s (bands at 168 k-points) on 4 vCPUs (AMD EPYC).", "r²SCAN single point with band energies, 5 runs (8 atoms, 384 k-points): from 9 s (bands at 396 k-points) to 17 s (bands at 990 k-points) on 16 vCPUs (AMD EPYC), summing to 56 s.", "BoltzTraP2, band interpolation and Boltzmann transport, 4 runs (8 atoms, 9 bands): from 7 s (72 irreducible k-points) to 14 s (990 irreducible k-points) on 4 vCPUs (AMD EPYC), summing to 38 s.", "Together these used 20 vCPU-minutes."]}}